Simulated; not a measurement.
{"formula": "Hf2VMn3", "space_group": "R-3m", "property": "electric field gradients and quadrupole couplings", "method": {"name": "r²SCAN", "program": "dft", "known_error": "In our tests on 74 crystals, none a known magnet or with a U, 83 quadrupole couplings lay typically 10% from the measured ones, but small ones can be far off, and in four salts with nearly degenerate d orbitals Fe's Mössbauer splittings were mostly 1.6 to 3 times too large."}, "notes": ["The gradients are for atoms at rest. Vzz is the tensor's principal value of largest size. A coupling is the size of eQVzz/h, for the isotope's tabulated quadrupole moment Q (Stone, IAEA, INDC(NDS)-0833, 2021).", "Spin–orbit coupling is left out, which can move the gradients at and beside Hf. In our tests it moved some heavy elements' by next to nothing, and Bi's in Bi₂Se₃ by over half.", "The gradients are those of the magnetic state, whose order, uneven filling of the orbitals or slight distortion can give a site a gradient or an asymmetry that the structure's symmetry forbids. Where it makes a site's atoms differ, the largest is given. An NQR line leaves out the hyperfine field of that order, which would split it.", "The remaining notes are on the crystal's structure and ground state.", "r²SCAN can give a metal moments that are too large, or that the real one lacks, and can choose the wrong order."], "caution": "Some of these results are doubtful; see the notes after them.", "structure": {"cell": {"a": 5.231, "c": 11.986}, "sites": [["Hf", "6c", 0, 0, 0.3755], ["V", "3a", 0, 0, 0], ["Mn", "9d", 0.5, 0, 0.5]], "relaxed_in": "r²SCAN", "starting_structure": "a calculated one from the Alexandria database"}, "values": {"sites": {"Hf": {"Vzz_1e21_V_per_m2": -4.43, "asymmetry": 0.0, "isotope": "177Hf", "quadrupole_coupling_size_MHz": 361, "highest_NQR_line_MHz": 77.4}, "V": {"Vzz_1e21_V_per_m2": -0.95, "asymmetry": 0.0, "Vzz_axis": "along c", "isotope": "51V", "quadrupole_coupling_size_MHz": 1.19, "highest_NQR_line_MHz": 0.255}, "Mn": {"Vzz_1e21_V_per_m2": -3.17, "asymmetry": 0.66, "isotope": "55Mn", "quadrupole_coupling_size_MHz": 25.3, "highest_NQR_line_MHz": 7.08}}}, "ground_state": {"method": "r²SCAN", "program": "dft", "energy_above_hull_meV_per_atom": 1, "magnetic_order": "ferrimagnetic"}, "notes_on_the_results": {"notes": ["By Löwdin's projections, V's d orbitals hold 3.96 electrons, and dxy + dx²−y² − (dxz + dyz)/2 − dz² is −0.17, with z along the axis of Vzz. These counts move charge from anions to cations, so they compare only between sites with like neighbours, and to about 0.03 electron. A positive imbalance makes Vzz more positive, but uneven p orbitals, which aren't counted, often outweigh it.", "At Hf and Mn, a coarser mesh of k-points may change the gradient by up to a quarter, or by 0.04 × 10²¹ V/m² where it is small."]}, "run_times": {"this_property": ["r²SCAN single point with electric field gradients, 2 runs (6 atoms, spin-polarised): 39 s (13×13×13 k-mesh) and 66 s (16×16×16 k-mesh) on 16 vCPUs (AMD EPYC).", "r²SCAN single point (6 atoms, 10×10×10 k-mesh, spin-polarised): 72 s on 4 vCPUs (AMD EPYC).", "Together these used 33 vCPU-minutes."]}}